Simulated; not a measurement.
{"formula": "NbMnRuZn", "space_group": "F-43m", "property": "Bader charges", "method": {"name": "r²SCAN, with Bader's analysis of the density", "program": "our DFT code", "known_error": "In our tests on over 100 crystals, our DFT code's and VASP's mean charges of an element differed by 0.01 e in the median, and by about 0.3 e at most, in perchlorates, where our DFT code's match a calculation with all the electrons."}, "notes": ["A Bader charge is not an oxidation state: in a salt it's usually smaller, and in an alloy it also counts how the atoms share the space.", "Our own script averages the atoms' charges, and gives any maximum of the density on a bond between two like atoms of a non-metal or metalloid to those atoms.", "Electrons between the atoms, as in an electride, count as an atom's unless the density has a maximum there.", "The remaining notes are on the crystal's structure and ground state.", "r²SCAN can give a metal moments that are too large, or that the real one lacks, and can choose the wrong order."], "caution": "The crystal's structure or ground state is in some doubt; see the notes after the results.", "values": {"mean_charges_e": {"Nb": 0.9, "Mn": 0.26, "Ru": -1.1, "Zn": -0.06}, "mean_basin_volumes_Å3": {"Nb": 14.2, "Mn": 12.5, "Ru": 18.9, "Zn": 12.8}}, "structure": {"cell": {"a": 6.158}, "sites": [["Nb", "4a", 0, 0, 0], ["Mn", "4c", 0.25, 0.25, 0.25], ["Ru", "4d", 0.75, 0.75, 0.75], ["Zn", "4b", 0.5, 0.5, 0.5]], "relaxed_in": "r²SCAN", "starting_structure": "a calculated one from the Open Quantum Materials Database"}, "ground_state": {"method": "r²SCAN", "program": "our DFT code", "energy_above_hull_meV_per_atom": 51, "magnetic_order": "antiferromagnetic"}, "notes_on_the_results": {"notes": ["The remaining notes are on the crystal's structure and ground state.", "In its magnetic order, a distortion strains the crystal by up to 0.5% and shifts atoms by up to 0.02 Å, which is averaged out in the structure that is given."]}, "run_times": {"this_property": ["Our DFT code, r²SCAN single point with Bader charges (8 atoms, 864 k-points, spin-polarised): 22 s on 16 vCPUs (AMD EPYC)."]}}